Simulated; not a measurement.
{"formula": "CeSc(BO3)2", "space_group": "R-3", "property": "Bader charges", "method": {"name": "r²SCAN+U (U = 1 eV on Ce), with Bader's analysis of the density", "program": "our DFT code", "known_error": "In our tests on over 100 crystals, our DFT code's and VASP's mean charges of an element differed by 0.01 e in the median, and by about 0.3 e at most, in perchlorates, where our DFT code's match a calculation with all the electrons."}, "notes": ["A Bader charge is not an oxidation state: in a salt it's usually smaller, and in an alloy it also counts how the atoms share the space.", "Our own script averages the atoms' charges, and gives any maximum of the density on a bond between two like atoms of a non-metal or metalloid to those atoms.", "The remaining notes are on the crystal's structure and ground state.", "In our tests on UO₂, CeO₂ and CeF₃, the gap in r²SCAN+U was about 1 to 3 eV too narrow (against the measured gaps in Chen and Kaltsoyannis, J. Phys. Chem. C 126, 11426, 2022; Lukens et al., Chemical Science, 2023; and Itoh et al., Journal of Luminescence, 2009).", "r²SCAN+U can choose the wrong magnetic order, or give one to a crystal that really has none."], "caution": "The crystal's structure or ground state is in some doubt; see the notes after the results.", "structure": {"cell": {"a": 4.96, "c": 16.428}, "sites": [["Ce", "3a", 0, 0, 0], ["Sc", "3b", 0, 0, 0.5], ["B", "6c", 0, 0, 0.2418], ["O", "18f", 0.0386, 0.2947, 0.2438]], "relaxed_in": "r²SCAN+U (U = 1 eV on Ce)", "starting_structure": "a calculated one from the Alexandria database"}, "values": {"mean_charges_e": {"Ce": 2.27, "Sc": 2.18, "B": 2.41, "O": -1.55}, "mean_basin_volumes_Å3": {"Ce": 17.9, "Sc": 8.3, "B": 1.6, "O": 14.5}}, "ground_state": {"method": "r²SCAN+U", "program": "our DFT code", "energy_above_hull_meV_per_atom": 7, "magnetic_order": "ferromagnetic", "kind_of_order_is_decided_in_this_method": false}, "notes_on_the_results": {"notes": ["The remaining notes are on the crystal's structure and ground state.", "The magnetic order is undecided, since the lowest states are too close to rank with confidence.", "The gap depends on the order: in r²SCAN+U and on the same k-points, another state, with opposed spins and no net moment, has a gap that is 0.06 eV wider."]}, "run_times": {"this_property": ["Our DFT code, r²SCAN+U single point with Bader charges (10 atoms, 400 k-points, spin-polarised): 10 s on 16 vCPUs (AMD EPYC)."]}}